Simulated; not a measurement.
{"formula": "Mg2SnO4", "space_group": "Imma", "property": "Seebeck coefficient against doping and temperature", "of": {"carriers": "electrons"}, "method": {"name": "Boltzmann equation at a constant relaxation time, on r²SCAN's bands with spin–orbit coupling", "program": "The DFT code and BoltzTraP2 26.3.1", "known_error": "In our only tests with gaps over 1 eV in r²SCAN, on three oxides and TiCoSb, whose gaps reach 2.2 eV, it fell short of all 14 measured coefficients, typically by a third."}, "notes": ["BoltzTraP2 interpolated the bands from 161 k-points that symmetry leaves distinct, and misses further points near the edges by about 2 meV.", "Each mass is that of one parabolic band with as many electrons and the same conductivity or Seebeck coefficient.", "The values without an axis are for grains of all orientations side by side.", "While one sign of carrier conducts, the coefficient depends on how the relaxation time changes with energy, and not on its length. The second set of values has scattering in proportion to the density of states, which in doped crystals missed measurements by more, nearly always falling short, and sometimes had the wrong sign.", "The highest power factor is sought among the dopings of 10¹⁷ to 10²¹ per cm³ that give the coefficient the carriers' own sign, and leave the Fermi level within 0.5 eV of the gap.", "Doping only moves the Fermi level in the static crystal's bands, which is crude at 10²¹ per cm³. Phonon drag and polarons are left out, and whether the crystal can be so doped or so heated isn't calculated.", "The remaining notes are on the crystal's structure and ground state.", "The gap in r²SCAN is typically 20 to 30% too narrow, by our tests."], "caution": "Some of these results are doubtful; see the notes after them.", "structure": {"cell": {"a": 6.046, "b": 6.216, "c": 8.596}, "sites": [["Mg", "4c", 0.25, 0.25, 0.25], ["Mg", "4e", 0, 0.25, 0.6371], ["Sn", "4a", 0, 0, 0], ["O", "8h", 0, 0.0181, 0.2357], ["O", "8i", 0.2334, 0.25, 0.0037]], "relaxed_in": "r²SCAN", "starting_structure": "a calculated one from the Materials Project"}, "values": {"net_doping_per_cm3": [1e+18, 1e+19, 1e+20, 1e+21], "seebeck_coefficient_microvolt_per_K": {"300 K": [-351, -166, -47, null], "600 K": [-441, -248, -90, null], "900 K": [-495, -299, -126, null]}, "seebeck_coefficient_with_scattering_by_density_of_states_microvolt_per_K": {"300 K": [-302, -127, -28, null], "600 K": [-392, -202, -57, null], "900 K": [-444, -250, -86, null]}, "seebeck_coefficient_by_axis_microvolt_per_K": {"a": {"300 K": [-351, -166, -47, null], "600 K": [-441, -248, -89, null], "900 K": [-494, -299, -125, null]}, "b": {"300 K": [-352, -167, -47, null], "600 K": [-442, -248, -91, null], "900 K": [-496, -300, -127, null]}, "c": {"300 K": [-351, -166, -47, null], "600 K": [-441, -248, -90, null], "900 K": [-494, -299, -126, null]}}, "conductivity_over_relaxation_time_1e18_per_ohm_m_s": {"300 K": [0.084, 0.83, 7.7, null], "600 K": [0.081, 0.81, 7.6, null], "900 K": [0.079, 0.79, 7.5, null]}, "conductivity_over_relaxation_time_by_axis_1e18_per_ohm_m_s": {"a": {"300 K": [0.078, 0.77, 7.2, null], "600 K": [0.075, 0.75, 7.0, null], "900 K": [0.073, 0.73, 6.9, null]}, "b": {"300 K": [0.089, 0.88, 8.2, null], "600 K": [0.086, 0.86, 8.1, null], "900 K": [0.084, 0.83, 8.0, null]}, "c": {"300 K": [0.085, 0.85, 7.8, null], "600 K": [0.083, 0.82, 7.7, null], "900 K": [0.08, 0.8, 7.6, null]}}, "fermi_level_above_the_conduction_band_bottom_eV": {"300 K": [-0.04, 0.04, 0.23, null], "600 K": [-0.13, 0.0, 0.21, null], "900 K": [-0.25, -0.06, 0.2, null]}, "conductivity_mass_in_electron_masses": {"300 K": [0.34, 0.34, 0.36, null], "600 K": [0.35, 0.35, 0.37, null], "900 K": [0.36, 0.36, 0.38, null]}, "seebeck_mass_in_electron_masses": {"300 K": [0.33, 0.33, 0.34, null], "600 K": [0.33, 0.33, 0.34, null], "900 K": [0.34, 0.34, 0.34, null]}, "highest_power_factor_over_relaxation_time_1e10_W_per_m_K2_s": {"300 K": 2.4, "600 K": 6.6, "900 K": 12}, "doping_at_that_power_factor_per_cm3": {"300 K": 2e+19, "600 K": 5e+19, "900 K": 9e+19}, "seebeck_coefficient_at_that_power_factor_microvolt_per_K": {"300 K": -130, "600 K": -132, "900 K": -136}, "gap_of_these_bands_eV": 3.47}, "ground_state": {"method": "r²SCAN", "program": "dft", "energy_above_hull_meV_per_atom": 10, "magnetic_order": "none"}, "notes_on_the_results": {"notes": ["The bands have a gap of 3.47 eV, against a gap of 3.46 eV without spin–orbit coupling.", "Within 0.3 eV of their bottom, the conduction bands have minima at Γ (one valley).", "A null Seebeck coefficient at one doping is where the Fermi level would lie over 0.5 eV beyond the gap, which wasn't calculated.", "The remaining notes are on the crystal's structure and ground state.", "The crystal lies 10 meV per atom above another structure of this formula, one from Alexandria in space group P4_122."]}, "run_times": {"this_property": ["r²SCAN+SOC single point with band energies, 3 runs (14 atoms, 4×4×4 k-mesh): from 8 s (bands at 31 k-points) to 25 s (bands at 124 k-points) on 16 vCPUs (AMD EPYC), summing to 48 s.", "BoltzTraP2, band interpolation and Boltzmann transport (14 atoms, 13 bands, 161 irreducible k-points): 7 s on 4 vCPUs (AMD EPYC).", "BoltzTraP2, band interpolation and search for valleys (14 atoms, 13 bands, 161 irreducible k-points): 3 s on 4 vCPUs (AMD EPYC).", "Together these used 13 vCPU-minutes."]}}